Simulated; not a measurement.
{"material": "amorphous Si₅₈Al₄₂ oxynitride with 28% N", "nominal_atomic_percent": {"Al": 16.34, "N": 17.11, "O": 43.99, "Si": 22.57}, "how_its_cells_were_made": "The learned potential PET-MAD-S 1.6 cooled 6 melts of about 101 atoms (starting temperature 3700 to 4300 K) at 82 to 95 K/ps, with its pressure corrected to DFT's, to 45% of their starting temperature, and then to 300 K in a few ps. VASP, in r²SCAN+rVV10 without spin, then relaxed each glass's atoms and volume at 0 K. Springs kept the hot anions from pairing. So fast a quench leaves more disorder than a real glass has, and the composition may really crystallise or unmix.", "cells": 6, "density": {"method": "The volume that VASP's r²SCAN+rVV10 gave after the learned potential's quench.", "known_error": "It was 4% from the measured density (root mean square) in 45 oxide glasses and dense films.", "g_per_cm3": 2.87}, "thermal_conductivity": {"method": "Calculated by the harmonic theory of Allen and Feldman, in r²SCAN+rVV10 without spin, by our plane-wave PAW DFT code. That relaxed each cell's atoms again at its volume, to 0.003 eV/Å, and found its force constants by perturbation theory, at 500 eV and Γ. They were interpolated to 4×4×4 wavevectors, with the long-ranged forces of the Born charges. A mode's diffusivity sums its couplings to the others by the heat flux, and we gave that sum's delta function a Gaussian's standard deviation of 1.6 to 1.7 meV, which is four spacings of the lower half of the modes. The modes have Bose–Einstein statistics, and the structure is frozen at every temperature. Anharmonicity, the long free paths of sound waves, any electrons' heat and a film's interfaces are left out.", "known_error": "It usually reads low, and it failed its check on films. For about 55 bulk oxide glasses at room temperature, it gave a median 0.8 of the measured value, and 0.65 to 1.1 for eight in ten. About a quarter of those were measured as diffusivities, which we multiplied by our own heat capacities. For 19 oxide and nitride films the median was 0.8 too, but that range was 0.5 to 1.6, and it predicted the changes between one laboratory's films no better than assuming none. In–Zn and In–Ga–Zn oxides read 0.45 to 0.75, and no oxide of Hf or Zr could be checked. Other temperatures are nearly unchecked, and the cold values can be much lower still, as Si₃N₄'s was at 100 K.", "numerical_tests": "In tests on three to fourteen oxide cells each, other k-points, a higher cutoff or HSE06 moved the value at 300 K by under 2%. Twice the atoms moved Al₂O₃'s by 2%, and SiO₂'s by −1 ± 8%. VASP's force constants, with our own sum, agreed within 3% in two cells.", "cautions": ["Some of these results are doubtful; see the notes after them."], "at_300_k_w_per_m_k": 1.19, "its_standard_error_over_the_cells": 0.02, "by_cell_at_300_k_w_per_m_k": {"1": 1.17, "2": 1.2, "3": 1.24, "4": 1.1, "5": 1.25, "6": 1.18}, "thermal_diffusivity_at_300_k_mm2_per_s": 0.559, "by_temperature_w_per_m_k": {"100 K": 0.479, "150 K": 0.74, "200 K": 0.936, "250 K": 1.08, "300 K": 1.19, "400 K": 1.34, "500 K": 1.43, "600 K": 1.48}, "notes_on_the_results": {"cautions": ["In cell 3, halving or doubling the Gaussian changes the value at 100 K by 11%."]}}, "minimum_thermal_conductivity": {"method": "Cahill and Pohl's formula, for comparison, with the speeds of sound from Voigt's averages of VASP's r²SCAN+rVV10 elastic constants. For those a learned potential proposed how the ions follow a strain.", "known_error": "For about 75 oxides and nitrides, the value at 300 K was a median 1.0 times the measured one, and 0.7 to 1.6 for eight in ten. Such cells' Young's moduli average about a fifth under the measured ones, so the speeds are probably a tenth low.", "longitudinal_and_transverse_speeds_km_per_s": [7.79, 4.43], "at_300_k_w_per_m_k": 1.4, "at_high_temperature_w_per_m_k": 1.8}, "thermodynamics": {"method": "Our harmonic sums over the same r²SCAN+rVV10 modes of our DFT code, at constant volume.", "known_error": "They weren't checked against measurements. They leave out anharmonicity, expansion, the glass transition and the configurational entropy.", "heat_capacity_j_per_g_k": {"100 K": 0.219, "150 K": 0.38, "200 K": 0.522, "250 K": 0.642, "300 K": 0.742, "400 K": 0.889, "500 K": 0.984, "600 K": 1.05}, "vibrational_entropy_at_300_k_j_per_k_and_mole_of_atoms": 12.5, "zero_point_energy_mev_per_atom": 101.0}, "vibrations": {"method": "Our sums over the same harmonic r²SCAN+rVV10 modes and Allen–Feldman diffusivities of our DFT code, with the cells pooled. A participation ratio is 1 where all atoms share a mode's energy equally.", "known_error": "They weren't checked against measurements. In four cells of various glasses, VASP's wavenumbers agreed within about 5 cm⁻¹ (root mean square). So small a cell describes the lowest band poorly, and overstates a localised mode's participation ratio.", "columns": ["per cent of the modes", "their mean diffusivity in mm²/s", "per cent of the conductivity at 300 K", "their mean participation ratio at Γ", "per cent of the infrared intensity at Γ, by the Born charges of every cell"], "by_wavenumber_per_cm": {"0 to 100": [2.6, 1.265, 9.7, 0.32, 0.3], "100 to 200": [10.2, 0.772, 22.3, 0.48, 1.2], "200 to 300": [13.3, 0.651, 23.0, 0.47, 2.6], "300 to 400": [13.7, 0.572, 18.5, 0.48, 5.5], "400 to 500": [11.6, 0.463, 11.0, 0.47, 8.3], "500 to 600": [9.0, 0.399, 6.2, 0.41, 7.4], "600 to 700": [8.5, 0.34, 4.1, 0.36, 10.0], "700 to 800": [8.0, 0.242, 2.2, 0.28, 12.3], "800 to 900": [6.7, 0.19, 1.1, 0.17, 16.5], "900 to 1000": [6.1, 0.197, 0.8, 0.15, 14.4], "1000 to 1100": [5.9, 0.231, 0.7, 0.14, 13.3], "1100 to 1200": [3.8, 0.241, 0.3, 0.1, 6.6], "1200 to 1300": [0.7, 0.107, 0.0, 0.04, 1.6]}}, "dielectric_response": {"method": "Perturbation theory in r²SCAN+rVV10 by our DFT code, on a shifted 2×2×2 mesh, with the ions' part from the harmonic modes at Γ. One soft mode can dominate that part in a cell, so these are medians over every cell.", "known_error": "These weren't themselves checked against measurements. In 356 oxide cells both constants were a median 2% above those of a method in VASP, whose static constant erred by about 25% against measured oxides. That one was 1.6 to 1.8 times too high for five of nine films with much La or Zr, and only 0.4 to 0.6 of the four highest measured constants, those of Nb₂O₅, SrTa₂O₆, LaLuO₃ and a bismuth borate.", "electronic_dielectric_constant": 2.94, "static_dielectric_constant": 7.44, "mean_born_charges_e": {"Al": 2.78, "N": -2.16, "O": -1.84, "Si": 3.21}}, "run_times": ["r²SCAN+rVV10 relaxation, perturbation theory with a field and Allen–Feldman sums in our DFT code, 6 runs (98 to 103 atoms): 326 to 415 s each on 16 vCPUs (AMD EPYC)."]}